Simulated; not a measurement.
{"formula": "MgPd5Pt2", "space_group": "Pbam", "property": "electric field gradients and quadrupole couplings", "method": {"name": "r²SCAN", "program": "our DFT code", "known_error": "These runs use's own PAW data, which differ from the ground state's."}, "notes": ["The gradients are for atoms at rest. Vzz is the tensor's principal value of largest size. A coupling is the size of eQVzz/h, for the isotope's tabulated quadrupole moment Q (Stone, IAEA, INDC(NDS)-0833, 2021). A site's number counts its element's sites in the structure's order.", "Spin–orbit coupling is left out, which can move the gradients at and beside Pt. In our tests it moved some heavy elements' by next to nothing, and Bi's in Bi₂Se₃ by over half.", "We haven't compared a gradient at Pt with measurement, so the known error doesn't cover it."], "caution": "Some of these results are doubtful; see the notes after them.", "structure": {"cell": {"a": 5.499, "b": 11.042, "c": 3.969}, "sites": [["Mg", "2a", 0, 0, 0], ["Pd", "2c", 0, 0.5, 0], ["Pd", "4g", 0.0165, 0.2472, 0], ["Pd", "4h", 0.2387, 0.8766, 0.5], ["Pt", "4h", 0.2381, 0.6261, 0.5]], "relaxed_in": "r²SCAN", "starting_structure": "a calculated one from the Alexandria database"}, "values": {"sites": {"Mg": {"Vzz_1e21_V_per_m2": 0.26, "asymmetry": 0.05, "isotope": "25Mg", "quadrupole_coupling_size_MHz": 1.25, "highest_NQR_line_MHz": 0.375}, "Pd1": {"Vzz_1e21_V_per_m2": 4.1, "asymmetry": 0.19, "isotope": "105Pd", "quadrupole_coupling_size_MHz": 65.4, "highest_NQR_line_MHz": 19.5}, "Pd2": {"Vzz_1e21_V_per_m2": -2.15, "asymmetry": 0.21, "isotope": "105Pd", "quadrupole_coupling_size_MHz": 34.3, "highest_NQR_line_MHz": 10.2}, "Pd3": {"Vzz_1e21_V_per_m2": 2.85, "asymmetry": 0.85, "isotope": "105Pd", "quadrupole_coupling_size_MHz": 45.5, "highest_NQR_line_MHz": 12.3}, "Pt": {"Vzz_1e21_V_per_m2": -1.26, "asymmetry": 0.7, "Vzz_axis": "along c"}}}, "ground_state": {"method": "r²SCAN", "program": "our DFT code", "energy_above_hull_meV_per_atom": 20, "magnetic_order": "none"}, "notes_on_the_results": {"notes": ["At Pt, a coarser mesh of k-points changes the gradient by 17%.", "By Löwdin's projections in our DFT code, Pt's d orbitals hold 9.09 electrons, and dxy + dx²−y² − (dxz + dyz)/2 − dz² is −0.04, with z along the axis of Vzz. These counts move charge from anions to cations, so they compare only between sites with like neighbours, and to about 0.03 electron. A positive imbalance makes Vzz more positive, but uneven p orbitals, which aren't counted, often outweigh it.", "The gradient at Pd1, Pd2, Pd3 and Pt is what is left of large parts that cancel. In our repeats of gradients over 0.3 × 10²¹ V/m² that passed our other checks, our DFT code's and VASP's sizes differed by over a quarter at 3 of 36 sites of Pd.", "At Mg, Pd1, Pd2 and Pd3, a coarser mesh of k-points may change the gradient by up to a quarter, or by 0.04 × 10²¹ V/m² where it is small.", "Where the asymmetry is near 1, Vzz's sign and axis say little."]}, "run_times": {"this_property": ["Our DFT code, r²SCAN single point with electric field gradients (16 atoms, 792 k-points): 93 s on 4 vCPUs (Intel Xeon).", "Our DFT code, r²SCAN single point with electric field gradients on a coarser k-mesh as a check (16 atoms, 378 k-points): 71 s on 4 vCPUs (Intel Xeon).", "Our DFT code, r²SCAN single point (16 atoms, 378 k-points): 29 s on 16 vCPUs (Intel Xeon).", "Together these used 19 vCPU-minutes."]}}